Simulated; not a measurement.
{"formula": "ZrO2", "space_group": "P2_1/c", "property": "point defect", "of": {"defect": "Sm on Zr's site"}, "method": {"name": "r²SCAN supercell at one k-point, searched from several starting structures in PBEsol, corrected for its size, and set against HSE06's band edges, with the 4f electrons of Sm held in the core, as many as Sm³⁺ has", "program": "VASP 6.6.1, with our DFT code for the band edges and the permittivity, and pydefect 0.10.1 for the correction", "known_error": "This sort of defect wasn't checked systematically, but donors' levels deeper than 0.1 eV were 0.4 eV from measured ones on average, and anion vacancies' 0.6 eV; any level at which the 4f shell of Sm gains or loses an electron is missing, and so is any charge that needs one, and localised holes were up to 0.8 eV too deep; formation energies were 0.5 eV off for Schottky and Frenkel pairs, nearly all in halides, and a like calculation of neutral oxygen vacancies was 0.8 eV off."}, "notes": ["Charges from +3 to −1 were calculated, in a supercell of 72 atoms whose images lie 9.6 Å apart. There, at one mean-value k-point, away from Γ, VASP relaxed 14 defect structures with PBEsol, and then, with r²SCAN, the best at each charge that the defect held. A relaxation stops, often at its first step in the second functional, once it is predicted to gain under 4 meV more in the first or 8 meV in the second, and that gain is counted. One that runs out of steps may have up to 50 meV left. The size correction (after Kumagai and Oba) uses a static permittivity of 17 to 23 by axis.", "The 4f electrons of Sm are held in the core, so any band edge, level or trapping that they would bring is left out.", "The remaining notes are on the crystal's structure and ground state.", "The gap in r²SCAN is typically 20 to 30% too narrow, by our tests."], "caution": "Some of these results are doubtful; see the notes after them.", "values": {"host_band_gap_eV": 5.21, "stable_charges": [1, 0, -1], "transition_levels": [{"charges": "+1/0", "above_valence_band_eV": null, "below_conduction_band_eV": null}, {"charges": "0/-1", "above_valence_band_eV": 0.76, "below_conduction_band_eV": 4.45, "kind": "hole localised at the defect"}], "formation_energy_with_fermi_level_at_valence_band_top_eV": {"+1": 1.84, "0": 2.25, "-1": 3.01}, "formation_energy_with_fermi_level_in_mid_gap_eV": 0.4, "growth_for_these_energies": {"favours_the_defect": "most", "chemical_potentials_from_elements_at_0_K_eV": {"Sm": -7.89, "Zr": -9.03}, "in_equilibrium_with": ["O₂ gas at 1000 K and 1 bar", "solid Sm₂Zr₂O₇ from the Materials Project"]}, "unpaired_electrons_outside_4f_shells": {"+1": 0, "0": 1, "-1": 0}, "capture_of_a_carrier": {"charge_before": 0, "captures": "electron", "zero_phonon_line_eV": 4.45, "relaxation_energy_eV": 1.26, "mean_phonon_energy_meV": 65, "huang_rhys_factor": 19.3, "classical_barrier_to_nonradiative_capture_eV": 2.02, "emission_peak_if_radiative_eV": 3.19, "emission_width_at_300_K_eV": 0.73}}, "structure": {"cell": {"a": 5.154, "b": 5.226, "c": 5.331, "beta": 99.41}, "sites": [["Zr", "4e", 0.2239, 0.0421, 0.2903], ["O", "4e", 0.0503, 0.7573, 0.0222], ["O", "4e", 0.4311, 0.1671, 0.6554]], "relaxed_in": "r²SCAN", "starting_structure": "a calculated one from the Open Quantum Materials Database"}, "ground_state": {"method": "r²SCAN", "program": "our DFT code", "energy_above_hull_meV_per_atom": 0, "magnetic_order": "none"}, "notes_on_the_results": {"notes": ["Aligned by the mean electrostatic potential, HSE06's valence-band top lies 0.70 eV below r²SCAN's, and its conduction-band bottom 0.36 eV above r²SCAN's, whose gap is 4.15 eV with the supercell's settings. Unless it is said below, a deep level stays put while those edges move, so its depth changes by that edge's shift.", "The level (+1/0) isn't settled, since if the localised hole comes out too deep, it comes out too near the valence band. The crossing (+1/−1) doesn't depend on that, and lies 0.58 eV above the valence-band top. At the level (0/−1) the hole is localised on a pair of O that were 2.48 Å apart. Its energy is taken from the orbital that it empties, in the distorted cell with that orbital filled, since r²SCAN would spread it out, and moves with the valence-band top from r²SCAN to HSE06.", "At a charge of −1, it has 7 O at 2.21 to 2.38 Å, where Zr had 7 O at 2.05 to 2.27 Å. At a charge of +1, it has 7 O at 2.24 to 2.35 Å, where Zr had 7 O at 2.05 to 2.27 Å, and 2 O atoms have moved 0.8 to 0.9 Å off their sites, and two O have formed a bond of 1.50 Å. At a charge of 0 the defect has the localised hole. It is shared by two O, which close from 2.48 to 2.17 Å and hold 48% and 32% of its orbital.", "At a charge of 0 the defect can capture an electron from the conduction-band bottom, which frees 4.45 eV. The atoms then move, by 2.6 amu^½ Å in mass-weighted distance, and give 1.26 eV to phonons, so the emission peaks at 3.19 eV. Of that relaxation, 0.28 eV is the correction for the cell's size, mostly for the ions' polarisation beyond it. The motion and its forces are only those within the cell. By the forces that set off that motion, the phonons' mean energy is 65 meV, and so the Huang–Rhys factor is 19. That makes the band 0.68 eV wide at half its height in the cold, and 0.73 eV at 300 K. The two states' parabolas cross 2.0 eV up, which is the classical barrier to capture without light. Any error in HSE06's gap passes into these energies. Stiff modes rule the phonons' mean energy, so the Huang–Rhys factor is a lower bound. This isn't the light of a transition within Sm's own d or f shells, which wasn't calculated. In our tests in GaN, this method's emission peaks were 0.15 to 0.9 eV too low.", "By this method a hole also traps itself in the perfect crystal, by 0.36 eV, so no more than the rest of its depth binds it to the defect.", "These numbers aren't settled, and are only for information. Counted from the valence-band top, the runs put the level (+1/0) at 0.41 eV.", "O₂ is taken as no richer than at 1000 K and 1 bar, and all else is at 0 K. With the Fermi level less than 2.20 eV below the conduction-band bottom its energy is below zero, so it would form until it had pushed the Fermi level back.", "The charge 0 is stable by only 0.17 eV, which is within this method's error, so it may not be stable at all. This Sm has no valence electron left to give once the defect's charge is −1, so at +1 the further holes are on the host's atoms. Only the nearest neighbours are listed, so longer bonds may be left out. HSE06 often makes so wide a gap too narrow, by a few tenths of an eV or, in the widest, by over 2 eV, so levels may lie further from one edge or both than is given, and one just inside the true gap may be missed. The edges' error also passes into the formation energies of charged states, and of those with a shallow or localised carrier.", "The remaining notes are on the crystal's structure and ground state.", "The crystal's relaxation moved far from the starting structure."]}, "run_times": {"this_property": ["Our DFT code, r²SCAN single point (12 atoms, 72 k-points): 22 s on 4 vCPUs (Intel Xeon).", "Our DFT code, HSE06 single point with band energies (12 atoms, 40 k-points, bands at 3 k-points): 31 s on 16 vCPUs (AMD EPYC).", "Our DFT code, r²SCAN single point with band energies (12 atoms, 126 k-points, bands at 4 k-points): 12 s on 4 vCPUs (Intel Xeon).", "Our DFT code, r²SCAN DFPT Γ-point phonons, permittivity and Born charges with their ground state (12 atoms, 72 k-points, further k-points of its own for the field's response): 23 s on 16 vCPUs (AMD EPYC).", "pydefect, finite-size charge corrections, 22 runs: 2 to 4 s each on 4 vCPUs (AMD EPYC), summing to 63 s.", "Its runs, timed or not, include those on the perfect crystal, and any on an element, but not those behind its hull of competing phases."]}}